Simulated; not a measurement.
{"formula": "TiRh4Zn2Al", "space_group": "P4/mmm", "property": "surface energy and work function", "of": {"face": "(1 0 1)", "terminations": ["half a plane of Zn, with 2 Rh at 0.87 Å beneath it as cut", "half a plane of Zn, with 2 Rh at 0.87 Å beneath it as cut"]}, "method": {"name": "r²SCAN on a slab", "program": "dft", "known_error": "In our r²SCAN tests, work functions were 0.2 eV too low on average and up to 0.7 (37 faces of 16 crystals), and five elements' mean surface energies within 21% of measurement; compounds' are untested."}, "notes": ["The surface stress is rough: in our test on one face of a metal, it went from 0.8 to 1.9 N/m with the mesh and the thickness.", "The cut leaves half of one plane on each side, and a face that ends in a whole plane can have very different values.", "The cut breaks 25.7 Rh–Zn (2.58 to 2.61 Å), 19.2 Rh–Rh (2.97 to 3.06 Å), 9.6 Ti–Zn (2.99 to 3.01 Å), 9.6 Zn–Al (2.99 to 3.01 Å), 6.4 Rh–Al (2.58 Å) and 6.4 Ti–Rh (2.61 Å) bonds per nm², for the two new faces together.", "The slab's two sides end in the same planes, but their atoms may lie differently, so its energy and stress are their means, and any pair of numbers has one for each.", "The slab is bare and stoichiometric. A learned potential (PET-OMat) chose its cut and starting positions, from which r²SCAN relaxed it, with its middle held. A reconstruction may have been missed, and no other thickness was tried."], "structure": {"cell": {"a": 4.233, "c": 6.029}, "sites": [["Ti", "1a", 0, 0, 0], ["Rh", "4i", 0, 0.5, 0.2541], ["Zn", "1b", 0, 0, 0.5], ["Zn", "1c", 0.5, 0.5, 0], ["Al", "1d", 0.5, 0.5, 0.5]], "relaxed_in": "r²SCAN", "starting_structure": "a calculated one from the Open Quantum Materials Database", "slab": {"atoms": 24, "thickness_A": 10.4, "surface_cell": {"a": 4.23, "b": 7.37, "gamma": 90.0}}}, "values": {"mean_surface_energy_J_per_m2": 2.52, "work_function_eV": [4.46, 4.45], "mean_tensile_surface_stress_averaged_over_directions_N_per_m": 2.2, "outer_atoms_move_out_from_slab_middle_A": [{"Zn": -0.06}, {"Zn": -0.04}]}, "ground_state": {"method": "r²SCAN", "program": "dft", "energy_above_hull_meV_per_atom": 0, "magnetic_order": "none"}, "notes_on_the_results": {"notes": ["Another cut of this face gives 2.57 J/m², as the mean of its two sides.", "Another cut of this face gives 2.51 J/m²."]}, "run_times": {"this_property": ["The learned potential PET-OMat, first guess at the structure, which DFT may not use (8 atoms): 7 s on 4 vCPUs (Intel Xeon).", "The learned potential PET-OMat, screening and relaxations of candidate slabs, 3 runs (at most 112 atoms): from 30 s (1 face) to 2.6 min (13 faces) on 16 vCPUs, summing to 3.6 min.", "r²SCAN relaxation in a fixed cell, 7 runs (cell with vacuum): from 29 s (24 atoms, 81 k-points, 5 steps) to 80 s (48 atoms, 25 k-points, 5 steps) on 16 vCPUs, summing to 6.4 min.", "r²SCAN single point, 9 runs: from 9 s (16 atoms, 1,100 k-points) to 95 s (48 atoms, 100 k-points, cell with vacuum) on 16 vCPUs, summing to 7.7 min.", "r²SCAN single point, 3 runs (8 atoms): from 17 s (1,859 k-points) to 67 s (1,872 k-points) on 4 vCPUs (Intel Xeon), summing to 2.1 min.", "Together these used 4.9 vCPU-hours.", "These runs were for 7 cuts of its faces together."]}}